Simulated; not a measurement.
{"formula": "LiTlBe2Cl6", "space_group": "C2/c", "property": "orbital make-up of the electronic states", "method": {"name": "r²SCAN+rVV10, with Löwdin's projections of the states", "program": "our DFT code", "known_error": "In our tests on 61 crystals, our DFT code and VASP agreed within 0.05 eV on a centre and 1 point on a share nine times in ten, but another choice of orbitals often changes a share by 10 to 60% of itself, and typically moves a centre by 0.1 eV, or by 0.3 for an early metal's d and 0.7 for a metal's p."}, "notes": ["Our DFT code projects the states on free atoms' orbitals, made orthogonal by Löwdin's method, and our own script averages over energy, so counts and shares are approximate.", "A shell's centre is the mean energy of the middle 80% of its filled states, over all its element's atoms, and its marks are the means around their 10% and 90% points. Its count includes its share of the bonds, so a formally empty shell has one too.", "Energies are from the valence-band top, and states are counted down to −17 eV. A shell may have gaps between its marks, so its centre is a mean and needn't be a level. Weight in a distant band can pull a mark far out, and the centre too.", "The shares of the highest filled and the lowest empty state are means over any states that are degenerate with them. Those within 0.3 eV can differ, since a flatter band nearby can outweigh that state.", "The rest of the states lies in shells that aren't named, such as most elements' outer s, or in no orbital, as between the atoms. Most metals' empty p shells aren't projected on, so their neighbours' counts and shares take in part of that weight.", "These states are calculated without spin–orbit coupling, which would split Tl 6p.", "The remaining notes are on the crystal's structure and ground state.", "Without spin–orbit coupling, the gap in r²SCAN+rVV10 of a halide of Tl or Pb is typically about 10% too narrow.", "With spin–orbit coupling a gap in r²SCAN+rVV10 is usually too narrow, so it needn't be nearer the real one than the gap without."], "values": {"filled_shells": {"Tl 6s": {"electrons_per_atom": 2.0, "centre_eV": -2.59, "lower_mark_eV": -4.3, "upper_mark_eV": -0.2}, "Tl 6p": {"electrons_per_atom": 0.7, "centre_eV": null, "lower_mark_eV": null, "upper_mark_eV": -1.1}, "Cl 3p": {"electrons_per_atom": 5.4, "centre_eV": -2.05, "lower_mark_eV": -4.1, "upper_mark_eV": -0.7}}, "shares_within_0.3_eV_of_the_valence_band_top_percent": {"Cl 3p": 70, "Tl 6s": 28, "Tl 6p": 1, "the rest": 2}, "shares_within_0.3_eV_of_the_conduction_band_bottom_percent": {"Tl 6p": 80, "Cl 3p": 4, "the rest": 15}, "shares_of_the_highest_filled_state_percent": {"Cl 3p": 69, "Tl 6s": 30, "the rest": 1}, "shares_of_the_lowest_empty_state_percent": {"Tl 6p": 83, "Cl 3p": 3, "the rest": 14}}, "structure": {"cell": {"a": 12.126, "b": 13.858, "c": 5.761, "beta": 96.99}, "sites": [["Li", "4e", 0, 0.1291, 0.25], ["Tl", "4e", 0, 0.6145, 0.25], ["Be", "8f", 0.2005, 0.0755, 0.7125], ["Cl", "8f", 0.1173, 0.1873, 0.5687], ["Cl", "8f", 0.1378, 0.4121, 0.2632], ["Cl", "8f", 0.1485, 0.0542, 0.0462]], "relaxed_in": "r²SCAN+rVV10", "starting_structure": "a calculated one from the Alexandria database"}, "ground_state": {"method": "r²SCAN+rVV10", "program": "our DFT code", "energy_above_hull_meV_per_atom": 52, "magnetic_order": "none"}, "notes_on_the_results": {"notes": ["Part of Tl 6p lies far down, among the s bands, which pull its lower mark down to −14.1 eV, and can pull its centre too, which comes out at −4.00 eV, so neither is given as a value."]}, "run_times": {"this_property": ["Our DFT code, r²SCAN+rVV10 single point with density of states (20 atoms, 45 k-points, 360-point k-mesh for the density of states): 51 s on 16 vCPUs (Intel Xeon)."]}}